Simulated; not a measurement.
{"formula": "LaZrIr2Zn", "space_group": "I-4m2", "property": "optical response and colour of a metal", "method": {"name": "r²SCAN", "program": "our DFT code", "known_error": "In our tests on 21 metals, its reflectance near 633 nm missed the measured one by 4 percentage points in the median, but by 19 to 28 in copper, TiN and AuAl₂, and in an earlier test by 38 in VN."}, "notes": ["The spectrum is that of independent particles, without local fields or spin–orbit coupling. The free electrons' damping isn't calculated, but taken as 0.1 eV. The transitions between bands are smeared by 0.1 eV, and their lifetimes, which would smooth peaks and dips, are left out.", "A reflectance is a flat surface's at normal incidence, and the colour is that of its mirror reflection in daylight. They and ε are means over polarisations. The film is free-standing and has that mean ε, and the sunlight is AM1.5G. The sphere is far smaller than the wavelength, and a value for a range is a mean over photon energy. The dip is the lowest clear local minimum from 390 to 750 nm, and its place is only rough.", "r²SCAN misplaces the f levels of La, so the transitions from or to them are unreliable.", "The lowest plasmon is taken as the first energy at which ε₁ rises through zero with an ε₂ under 2, or under 5 if that zero is sharp. The strongest peak of energy loss can lie far higher. Over 8 eV ε₁ often grazes zero, so the plasmon can be many eV wide, and another zero could have counted. Its energy hasn't been tested against measurement."], "values": {"unscreened_plasma_energy_of_free_electrons_eV": 3.47, "polarisation_of_plasmon_and_onset": "none, as they are those of the mean ε", "lowest_plasmon_eV": 14.02, "interband_onset_eV": null, "reflectance_percent": {"450 nm": 50, "550 nm": 50, "633 nm": 53, "650 nm": 52}, "permittivity_at_633_nm": {"ε1": 9.3, "ε2": 25}, "dip_in_reflectance": {"wavelength_nm": 720, "reflectance_percent": 49}, "interband_ε2": {"0.5 eV": 70, "0.75 eV": 45, "1 eV": 37, "1.25 eV": 25, "1.5 eV": 17, "2 eV": 25, "3 eV": 17, "5 eV": 8.8}, "colour_CIELAB": {"L*": 77, "a*": 3, "b*": 1, "C*": 3}, "sunlight_absorbed_by_an_opaque_piece_percent": 44, "daylight_through_a_10_nm_film_percent": 19, "width_of_hyperbolic_range_eV": 0.0, "absorption_of_a_small_sphere_in_water_um2_per_um3": {"400 to 700 nm": 12, "700 to 1350 nm": 5.6}, "mean_interband_ε2_from_800_to_2500_nm": 37}, "structure": {"cell": {"a": 4.141, "c": 11.967}, "sites": [["La", "2a", 0, 0, 0], ["Zr", "2c", 0, 0.5, 0.25], ["Ir", "4e", 0, 0, 0.3906], ["Zn", "2d", 0, 0.5, 0.75]], "relaxed_in": "r²SCAN", "starting_structure": "a calculated one from the Alexandria database"}, "ground_state": {"method": "r²SCAN", "program": "our DFT code", "energy_above_hull_meV_per_atom": 56, "magnetic_order": "none"}, "repeats": [{"of": "a metal's optical spectrum", "report": ["Where the record gives no value, any figure that this repeat has for it isn't a value either.", "Optical spectrum by independent particles, in VASP with r²SCAN, on the structure that r²SCAN relaxed in our DFT code, without local fields or spin–orbit coupling. It takes from our DFT code what the highest bands add to ε₁. The free electrons' damping isn't calculated, but taken as 0.1 eV. VASP smears the transitions by 0.22 eV, against 0.1 in our DFT code, so more of the lowest ones' absorption can show at 0.5 eV.", "The free electrons' plasma energy is 3.43 eV. The mean ε₁ first rises through zero at 1.37 eV, but with an ε₂ of 22 that is too damped to count as a plasmon. The lowest zero that is sharp, or has little loss, is the plasmon at 13.99 eV.", "The transitions between bands give a mean ε₂ of 62 at 0.5 eV, 36 at 1 eV, 23 at 2 eV, 17 at 3 eV and 9.2 at 5 eV. Up to 8 eV, it has peaks of 63 at 0.4 eV and 24 at 2.1 eV. It is already over 1 at 0.3 eV, the lowest energy that is looked at, so no onset is given. A clear window, in which it stays under 1 just above the plasmon, is looked for only where the plasmon lies under 5 eV.", "At 633 nm (1.96 eV) the mean ε is 7.8 + 23i, which carries no surface plasmon at this wavelength, so that the quality −ε₁/ε₂ counts as 0, and a flat surface reflects 52%, as a mean over polarisations. By axis it reflects 49% across c and 58% along c, a contrast of 9 points.", "It reflects 50% at 450 nm, 51% at 550 nm and 52% at 650 nm. In daylight that is a lightness L* of 77, with a* = 1 (red is positive and green negative) and b* = 1 (yellow is positive and blue negative), for a chroma of 1.", "An opaque piece absorbs 44% of sunlight (AM1.5G), and a free film 10 nm thick, with its ε averaged over directions, would pass 20% of daylight.", "A sphere of it in water, far smaller than the wavelength, has a cross-section for absorption, in μm² for each μm³, of 12 from 400 to 700 nm and 5.5 from 700 to 1350 nm, as means over photon energy. It has no strong, clear peak between 0.5 and 5 eV, but rises to 58 by 5 eV. The sphere's plasmon needs ε₁ near −3.5 and a small ε₂.", "From 800 to 2500 nm the transitions between bands give a mean ε₂ of 37. Within that range their ε₂ is 62 at 0.5 eV, 48 at 0.75 eV, 36 at 1 eV, 25 at 1.25 eV and 19 at 1.5 eV.", "From 2.29 eV to 3.65 eV, ε₁ is negative for one polarisation and positive for another, and that is the widest of several such stretches. But to count as hyperbolic it has to be larger in size than ε₂ in both, and no such range is 0.05 eV wide. Within that stretch it comes nearest at 2.79 eV, where ε is 5.5 + 15i across c and −7.8 + 21i along c.", "These values are from the mean of the spectra on several k-meshes, whose plasma energies are 3.4, 3.4 and 3.4 eV."]}], "notes_on_the_results": {"notes": ["The free electrons' plasma energy is 3.47 eV (3.4 across c and 3.6 along c). The mean ε₁ first rises through zero at 1.45 eV, but with an ε₂ of 18 that is too damped to count as a plasmon. The lowest zero that is sharp, or has little loss, is the plasmon at 14.02 eV.", "Up to 8 eV, the mean ε₂ of the transitions between bands has a local peak of 26 at 2.1 eV. It is already over 1 at 0.3 eV, the lowest energy that is looked at, so no onset is given. A clear window, in which it stays under 1 just above the plasmon, is looked for only where the plasmon lies under 5 eV.", "At 633 nm, depending on the polarisation, it reflects 50% across c and 60% along c, a contrast of 10 points.", "The absorption of a small sphere of it in water has no strong, clear peak between 0.5 and 5 eV, but rises to 58 μm² per μm³ by 5 eV. The sphere's plasmon needs ε₁ near −3.5 and a small ε₂.", "From 2.26 eV to 3.62 eV, ε₁ is negative for one polarisation and positive for another, and that is the widest of several such stretches. But to count as hyperbolic it has to be larger in size than ε₂ in both, and no such range is 0.05 eV wide. Within that stretch it comes nearest at 2.57 eV, where ε is 5.5 + 14i across c and −10 + 26i along c."]}, "run_times": {"this_property": ["Our DFT code, r²SCAN single point with independent-particle optics (5 atoms, 576 k-points, 93 bands, k·p interpolation between the k-points): 54 s on 4 vCPUs (AMD EPYC)."]}}